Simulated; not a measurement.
{"material": "amorphous Si₅₄B₃₁P₁₅ oxide", "nominal_atomic_percent": {"B": 10.62, "O": 65.75, "P": 5.14, "Si": 18.49}, "how_its_cells_were_made": "The learned potential PET-MAD-S 1.6 cooled 6 melts of about 102 atoms (starting temperature 4200 to 4500 K) at 120 K/ps, with its pressure corrected to DFT's, to 45% of their starting temperature, and then to 300 K in a few ps. VASP, in r²SCAN+rVV10 without spin, then relaxed each glass's atoms and volume at 0 K. Springs kept the hot anions from pairing. So fast a quench leaves more disorder than a real glass has, and the composition may really crystallise or unmix.", "cell": "Number 5 of 6. One cell's values scatter about the glass's.", "atoms_in_the_cell": {"B": 11, "O": 67, "P": 5, "Si": 19}, "structure": {"method": "A learned potential's quench, last relaxed in r²SCAN+rVV10 by our DFT code.", "cubic_cell_side_angstrom": 11.325, "positions_angstrom": {"B": [[10.93, 1.65, 7.17], [10.08, 8.39, 8.77], [8.27, 6.98, 5.61], [2.32, 5.42, 4.04], [4.07, 5.14, 5.61], [0.5, 7.6, 5.84], [8.68, 1.06, 2.62], [7.1, 1.19, 9.57], [10.41, 5.42, 5.88], [2.74, 0.35, 0.99], [6.31, 10.64, 10.91]], "O": [[3.99, 3.79, 5.53], [11.14, 1.33, 0.94], [11.3, 10.24, 0.56], [2.68, 1.7, 0.93], [9.72, 1.71, 6.58], [6.14, 9.28, 10.85], [1.32, 10.04, 9.45], [2.98, 10.96, 11.15], [9.35, 11.2, 1.85], [8.91, 2.28, 1.87], [0.52, 0.67, 6.81], [2.05, 1.23, 9.26], [6.98, 6.58, 5.43], [5.11, 10.7, 2.99], [2.67, 10.99, 2.17], [3.35, 9.03, 3.93], [8.36, 8.34, 6.05], [6.99, 2.15, 10.51], [1.68, 10.65, 5.01], [11.21, 3.44, 2.62], [3.23, 4.05, 1.8], [4.96, 1.93, 2.19], [7.07, 5.95, 7.75], [10.08, 4.96, 7.34], [1.73, 4.25, 4.35], [3.75, 9.6, 6.48], [3.91, 8.81, 1.42], [9.31, 6.2, 5.4], [5.38, 8.85, 8.24], [5.91, 4.14, 9.0], [1.76, 8.11, 5.85], [9.84, 9.43, 7.86], [1.41, 3.63, 10.0], [9.28, 10.59, 5.76], [3.91, 8.15, 10.17], [6.32, 6.93, 9.83], [2.95, 1.37, 5.85], [6.86, 4.06, 6.01], [9.55, 0.18, 10.6], [9.34, 1.15, 3.94], [6.8, 11.2, 9.77], [6.84, 4.8, 11.05], [2.65, 3.2, 7.7], [4.65, 3.09, 11.16], [10.82, 8.62, 5.7], [1.6, 8.28, 0.08], [0.7, 1.91, 4.56], [7.35, 1.5, 8.25], [3.31, 5.93, 4.83], [3.82, 10.77, 8.66], [0.03, 2.56, 8.1], [7.31, 0.76, 2.8], [10.42, 3.7, 0.12], [2.01, 6.09, 2.88], [7.32, 1.09, 5.7], [11.03, 5.53, 9.62], [9.7, 7.17, 8.28], [5.91, 0.05, 0.64], [3.39, 6.4, 0.65], [5.05, 2.04, 7.14], [5.76, 10.95, 7.05], [4.96, 5.75, 6.47], [10.65, 8.52, 9.97], [10.62, 4.22, 5.14], [0.28, 6.3, 5.97], [8.62, 5.24, 9.45], [1.08, 5.31, 0.58]], "P": [[10.21, 0.09, 0.59], [9.58, 9.23, 6.33], [9.83, 5.65, 8.65], [6.5, 5.41, 6.42], [4.67, 10.05, 7.6]], "Si": [[3.92, 2.71, 1.22], [1.45, 0.85, 5.5], [6.08, 3.49, 10.51], [2.6, 9.36, 5.29], [8.9, 0.9, 5.43], [2.52, 11.1, 9.63], [3.67, 2.62, 6.57], [2.42, 5.41, 1.47], [0.33, 3.47, 4.17], [6.9, 5.44, 9.42], [3.18, 7.94, 0.28], [5.48, 8.25, 9.82], [0.3, 4.5, 10.77], [10.37, 2.73, 1.43], [5.88, 0.57, 2.17], [6.4, 1.2, 7.01], [1.53, 2.66, 8.74], [0.56, 9.29, 10.7], [3.78, 9.87, 2.62]]}}, "density": {"method": "The volume that VASP's r²SCAN+rVV10 gave after the learned potential's quench.", "known_error": "It was 4% from the measured density (root mean square) in 45 oxide glasses and dense films.", "g_per_cm3": 2.15}, "thermal_conductivity": {"method": "Calculated by the harmonic theory of Allen and Feldman, in r²SCAN+rVV10 without spin, by our plane-wave PAW DFT code. That relaxed the cell's atoms again at its volume, to 0.003 eV/Å, and found its force constants by perturbation theory, at 500 eV and Γ. They were interpolated to 4×4×4 wavevectors, with the long-ranged forces of the Born charges. A mode's diffusivity sums its couplings to the others by the heat flux, and we gave that sum's delta function a Gaussian's standard deviation of 1.7 meV, which is four spacings of the lower half of the modes. The modes have Bose–Einstein statistics, and the structure is frozen at every temperature. Anharmonicity, the long free paths of sound waves, any electrons' heat and a film's interfaces are left out.", "known_error": "It usually reads low, and it failed its check on films. For about 55 bulk oxide glasses at room temperature, it gave a median 0.8 of the measured value, and 0.65 to 1.1 for eight in ten. About a quarter of those were measured as diffusivities, which we multiplied by our own heat capacities. For 19 oxide and nitride films the median was 0.8 too, but that range was 0.5 to 1.6, and it predicted the changes between one laboratory's films no better than assuming none. In–Zn and In–Ga–Zn oxides read 0.45 to 0.75, and no oxide of Hf or Zr could be checked. Other temperatures are nearly unchecked, and the cold values can be much lower still, as Si₃N₄'s was at 100 K.", "at_300_k_w_per_m_k": 0.784, "along_x_y_and_z_at_300_k_w_per_m_k": [0.724, 0.88, 0.748], "by_temperature_w_per_m_k": {"100 K": 0.393, "150 K": 0.542, "200 K": 0.647, "250 K": 0.725, "300 K": 0.784, "400 K": 0.868, "500 K": 0.923, "600 K": 0.961}}, "dielectric_response": {"method": "Perturbation theory in r²SCAN+rVV10 by our DFT code, on a shifted 2×2×2 mesh, with the ions' part from the harmonic modes at Γ. One soft mode can dominate that part in a cell.", "known_error": "These weren't themselves checked against measurements. In 356 oxide cells both constants were a median 2% above those of a method in VASP, whose static constant erred by about 25% against measured oxides. That one was 1.6 to 1.8 times too high for five of nine films with much La or Zr, and only 0.4 to 0.6 of the four highest measured constants, those of Nb₂O₅, SrTa₂O₆, LaLuO₃ and a bismuth borate.", "electronic_dielectric_constant": 2.15, "static_dielectric_constant": 3.83, "mean_born_charges_e": {"B": 2.29, "O": -1.57, "P": 3.49, "Si": 3.28}}, "run_times": ["r²SCAN+rVV10 relaxation, perturbation theory with a field and Allen–Feldman sums in our DFT code (102 atoms): 608 s on 16 vCPUs (AMD EPYC)."]}